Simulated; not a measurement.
{"material": "amorphous SiO₂/largely crystalline HfO₂ with an oxide layer of 50% Dy and 50% Sn", "family": "dipole layers between amorphous silica and largely crystalline hafnia", "design": {"dopant": "Sn", "codopant": "Dy", "share": 50}, "added_cations_1e14_per_cm2": {"Dy": 3.63, "Sn": 3.63}, "method": "Learned potentials made this structure. NEP89 quenched the two films, and PET-MAD relaxed them, and then, with every mass set to 25 u, melted the middle of the stack at 5000 K, held it at 3200 K for 4.5 ps, cooled it to 1400 K in 9 ps and then to 100 K, and relaxed it. r²SCAN in our DFT code at 500 eV (PAW, Γ point, dipole correction) then relaxed it for up to 12 steps, towards 0.12 eV/Å. Atoms tagged 0 stayed where the potentials put them, and those tagged 2 moved as one body. The undoped stacks' and crystalline oxides' values were calculated beforehand in our DFT code, with the same PAW files. A threshold shift is the vacuum step of a blank, which is the same stack with a layer of HfO₂, less this stack's. The learned potential is poor for open 4f shells, so it melted Y in place of Dy, and only the DFT relaxation tells the two apart. There Dy is trivalent, with its 4f electrons held in the core, so their levels are left out of the gap.", "check_against_measurements": "This method missed its check: for six elements, differences between mean shifts were 0.32 V off, where 0.25 was allowed and predicting no change gives 0.44. That supports a large change's direction, and not its size. The other quantities are unchecked. Measured with Dy alone, in other stacks: about −0.25 V from a 1 nm cap, of which an unknown share reached the interface (Van Elshocht et al., Journal of Vacuum Science and Technology B 27, 209, 2009). No measured shift was compared for Sn.", "limits": "There is no silicon channel, gate metal or fixed charge, and the layer was put at the interface by hand. The potentials have no explicit long-range electrostatics. PET-MAD's energies favour large dipoles more than r²SCAN's do, so it probably exaggerates differences between layers. The slab's free faces can set its gap. The melt's height is fixed by an assumed volume for each oxide, which the added thickness mostly repeats.", "note": "This is one small glass. Its step scatters from glass to glass by 0.6 to 1.2 V, depending on the layer, so only the mean of many is a prediction. A state's shares are as our DFT code divides it among the atoms, and another division would give other shares.", "caution": "Some of these results are doubtful; see the notes after them.", "zero_of_the_shifts": "The blank only adds HfO₂ to HfO₂, which should shift nothing, yet its vacuum step lies 0.26 ± 0.05 V from that of the stack with no layer, for an unknown cause. So the zero of these shifts is unsure by about that much, and those from the blank were mostly more negative than the measured ones. This layer's mean shift is negative from the blank and positive from the stack with no layer, so the calculation doesn't show which way it moves a threshold.", "threshold_shift_of_all_cells_V": {"mean": -0.231, "standard_error": 0.069, "cells": 121, "mean_from_the_stack_with_no_layer": 0.03}, "r2SCAN": {"vacuum_step_hafnia_less_silica_eV": -1.454, "slab_gap_eV": 2.651, "highest_filled_state_shares": {"O": 0.96, "Si": 0.02, "Hf": 0.01, "Dy": 0.02, "Sn": 0.0}, "lowest_empty_state_shares": {"O": 0.54, "Si": 0.04, "Hf": 0.04, "Dy": 0.01, "Sn": 0.37}, "threshold_shift_V": 0.178, "largest_force_left_eV_per_angstrom": 1.875, "dopants": {"Dy": {"effective_coordination_number": 5.21, "oxygen_bond_angstrom": 2.279, "share_of_its_oxygens_on_Si": 0.43, "share_of_its_oxygens_on_Hf": 0.57}, "Sn": {"effective_coordination_number": 5.1, "oxygen_bond_angstrom": 2.054, "share_of_its_oxygens_on_Si": 0.33, "share_of_its_oxygens_on_Hf": 0.67}}, "Si_O_Si_bridges": 39, "oxygens_on_one_Si": 18, "O_O_bonds": 0}, "structure_from_the_learned_potentials": {"cell_angstrom": [10.5, 10.5, 29.0], "elements": "O O O O O O Si O Si Si Si O O O O O Si Si Si O O O O O O Si Si Si O O O Si O O O O Si O O O O Si O O O O Si Si O O Si Si O O Si O O O O O Si Si Si Si O O O Si O O O Si O O Hf O O Hf Hf Hf O O O Hf O O O O Hf O O O Hf O O Hf O O O O Hf O Hf O O Hf O O O O O O Hf Hf Hf O Hf Hf O O O Hf Hf O Hf O O O Hf O Hf O O O O O O O O Hf Hf O O Hf O Dy O Sn O O Dy O O Dy O O Dy O O O O Sn O Sn O Sn", "tags": "0100011001001011101011011001110111101000011011110111000011000001101010102222111211211221221221212221112212222111221111111222111212112121212222111111111111111111111111", "positions_angstrom": [[2.609, 7.785, 8.135], [7.152, 6.555, 12.422], [5.663, 5.964, 8.352], [4.306, 8.141, 6.187], [8.296, 1.01, 6.024], [8.059, 8.763, 11.608], [7.366, 0.402, 19.16], [8.242, 5.737, 7.347], [5.286, 4.387, 8.286], [0.56, 6.121, 10.932], [10.488, 8.053, 6.301], [6.395, 3.799, 7.276], [4.209, 5.432, 11.815], [2.153, 3.563, 5.567], [5.37, 3.929, 9.844], [1.113, 9.871, 9.368], [3.14, 6.361, 12.642], [8.825, 5.439, 5.861], [1.277, 8.296, 8.932], [3.838, 4.085, 7.624], [4.308, 1.104, 9.796], [3.041, 5.859, 14.21], [0.274, 1.742, 5.857], [6.005, 3.483, 17.745], [4.284, 9.547, 16.661], [6.728, 1.001, 6.354], [0.624, 3.317, 6.101], [3.162, 1.911, 10.647], [7.631, 6.93, 9.691], [1.262, 7.392, 10.254], [6.477, 1.127, 7.982], [5.558, 0.365, 9.103], [1.516, 5.896, 12.281], [6.638, 10.465, 10.247], [8.605, 8.399, 15.223], [6.797, 8.0, 7.371], [0.989, 3.42, 9.228], [1.538, 8.068, 5.783], [9.853, 0.628, 8.051], [2.889, 5.972, 6.112], [6.051, 10.086, 5.93], [10.203, 8.966, 15.141], [0.17, 2.148, 9.82], [4.785, 4.361, 5.207], [3.97, 2.815, 11.75], [2.506, 2.97, 9.565], [4.994, 4.03, 11.433], [10.463, 0.554, 9.516], [9.567, 6.902, 5.563], [0.604, 4.77, 10.049], [7.906, 10.324, 11.245], [8.071, 7.174, 11.245], [9.976, 4.324, 5.531], [4.895, 9.647, 8.251], [7.15, 6.618, 8.164], [6.222, 2.207, 5.37], [10.407, 10.03, 13.942], [3.378, 7.909, 12.853], [7.487, 4.775, 5.098], [0.604, 3.731, 7.655], [3.409, 4.463, 6.09], [5.507, 8.925, 6.933], [6.265, 3.812, 5.656], [2.431, 2.22, 15.894], [0.884, 7.738, 14.98], [0.049, 7.833, 7.953], [3.467, 1.743, 17.02], [2.859, 7.511, 6.551], [9.566, 6.522, 11.328], [9.984, 9.557, 5.952], [9.368, 0.175, 10.632], [9.77, 0.587, 6.444], [8.956, 3.452, 21.888], [1.964, 8.703, 21.895], [7.207, 10.117, 22.374], [3.707, 1.057, 23.902], [0.251, 7.263, 20.096], [3.875, 0.36, 18.302], [2.069, 3.2, 19.81], [5.458, 2.204, 23.476], [1.767, 7.292, 18.124], [3.644, 4.578, 20.298], [3.712, 8.748, 23.853], [5.64, 7.961, 19.914], [5.375, 5.74, 18.982], [1.96, 5.981, 22.086], [7.21, 6.308, 23.898], [0.16, 4.549, 20.204], [7.208, 4.867, 22.372], [1.959, 3.453, 21.891], [5.637, 2.773, 15.012], [5.462, 3.45, 21.889], [3.708, 10.116, 22.377], [7.413, 7.172, 20.193], [8.958, 8.701, 21.892], [9.062, 8.347, 19.796], [0.21, 6.307, 23.9], [5.457, 0.73, 22.088], [7.209, 1.058, 23.898], [9.105, 4.446, 18.062], [0.218, 5.915, 18.478], [9.383, 5.925, 14.073], [8.958, 2.204, 23.473], [3.71, 3.499, 23.847], [8.733, 10.173, 18.616], [1.961, 7.452, 23.478], [1.959, 0.731, 22.087], [0.208, 1.059, 23.9], [3.71, 6.306, 23.898], [6.196, 0.539, 18.002], [1.93, 10.291, 18.388], [3.821, 9.841, 20.119], [0.209, 10.118, 22.376], [3.709, 4.867, 22.372], [0.71, 5.62, 14.477], [8.215, 2.798, 15.015], [5.434, 3.707, 19.693], [9.877, 3.406, 16.093], [7.303, 4.433, 20.185], [2.013, 4.596, 18.379], [6.95, 9.774, 20.248], [5.46, 7.453, 23.474], [1.959, 2.204, 23.476], [0.208, 8.749, 23.851], [6.222, 9.247, 16.268], [2.78, 3.746, 15.616], [5.82, 7.969, 14.848], [8.959, 0.728, 22.085], [1.878, 8.658, 19.748], [5.457, 8.701, 21.889], [6.906, 2.092, 16.55], [10.474, 9.695, 16.57], [5.46, 5.979, 22.083], [6.905, 5.602, 15.757], [7.206, 8.75, 23.848], [0.297, 2.076, 19.382], [7.209, 3.501, 23.85], [7.488, 1.854, 19.83], [0.206, 3.5, 23.847], [0.208, 4.868, 22.373], [8.959, 7.453, 23.477], [8.96, 5.98, 22.086], [3.829, 2.167, 19.543], [9.013, 3.27, 19.711], [2.061, 1.096, 11.459], [0.869, 1.29, 13.246], [0.18, 9.783, 20.244], [6.879, 2.256, 13.566], [7.692, 0.848, 12.496], [3.631, 7.39, 19.92], [3.295, 8.035, 15.115], [0.279, 5.237, 16.391], [6.295, 3.751, 12.374], [7.308, 5.928, 17.932], [0.309, 3.503, 14.302], [6.789, 0.459, 15.4], [4.642, 4.733, 15.396], [6.325, 8.177, 18.002], [0.878, 2.11, 16.643], [8.844, 1.987, 17.394], [3.99, 6.44, 16.602], [3.412, 6.069, 18.443], [9.148, 7.156, 18.124], [7.614, 6.846, 14.354], [2.385, 1.22, 14.65], [0.04, 0.598, 17.943]]}, "structure_after_r2SCAN": {"cell_angstrom": [10.5, 10.5, 29.0], "elements": "O O O O O O Si O Si Si Si O O O O O Si Si Si O O O O O O Si Si Si O O O Si O O O O Si O O O O Si O O O O Si Si O O Si Si O O Si O O O O O Si Si Si Si O O O Si O O O Si O O Hf O O Hf Hf Hf O O O Hf O O O O Hf O O O Hf O O Hf O O O O Hf O Hf O O Hf O O O O O O Hf Hf Hf O Hf Hf O O O Hf Hf O Hf O O O Hf O Hf O O O O O O O O Hf Hf O O Hf O Dy O Sn O O Dy O O Dy O O Dy O O O O Sn O Sn O Sn", "tags": "0100011001001011101011011001110111101000011011110111000011000001101010102222111211211221221221212221112212222111221111111222111212112121212222111111111111111111111111", "positions_angstrom": [[2.609, 7.785, 8.135], [7.237, 6.076, 12.06], [5.663, 5.964, 8.352], [4.306, 8.141, 6.187], [8.296, 1.01, 6.024], [8.002, 8.595, 11.64], [7.642, -1.322, 18.813], [8.242, 5.737, 7.347], [5.286, 4.387, 8.286], [0.588, 6.024, 10.855], [10.488, 8.053, 6.301], [6.395, 3.799, 7.276], [4.206, 5.313, 11.839], [2.153, 3.563, 5.567], [5.416, 3.895, 9.855], [1.177, 9.833, 9.293], [2.986, 5.79, 12.839], [8.825, 5.439, 5.861], [1.287, 8.25, 8.93], [3.838, 4.085, 7.624], [4.454, 1.101, 9.843], [2.751, 4.632, 14.025], [0.274, 1.742, 5.857], [6.47, 1.788, 17.561], [4.335, 7.856, 16.582], [6.728, 1.001, 6.354], [0.624, 3.317, 6.101], [3.191, 1.79, 10.613], [7.764, 6.945, 9.602], [1.316, 7.334, 10.256], [6.477, 1.127, 7.982], [5.629, 0.309, 9.1], [1.487, 5.476, 12.119], [6.764, 10.263, 10.099], [8.616, 6.982, 14.925], [6.797, 8.0, 7.371], [0.979, 3.332, 9.206], [1.538, 8.068, 5.783], [9.853, 0.628, 8.051], [2.889, 5.972, 6.112], [6.051, 10.086, 5.93], [10.166, 7.564, 14.752], [0.162, 2.068, 9.829], [4.785, 4.361, 5.207], [3.924, 2.734, 11.73], [2.495, 2.856, 9.551], [4.966, 3.937, 11.418], [10.504, 0.478, 9.491], [9.567, 6.902, 5.563], [0.532, 4.716, 9.92], [7.974, 10.123, 11.156], [8.137, 7.05, 11.167], [9.976, 4.324, 5.531], [4.895, 9.647, 8.251], [7.15, 6.618, 8.164], [6.222, 2.207, 5.37], [10.383, 8.731, 13.673], [3.122, 7.169, 13.598], [7.487, 4.775, 5.098], [0.604, 3.731, 7.655], [3.409, 4.463, 6.09], [5.507, 8.925, 6.933], [6.265, 3.812, 5.656], [2.838, 0.713, 15.593], [0.547, 6.171, 14.572], [0.049, 7.833, 7.953], [3.895, 0.101, 16.641], [2.859, 7.511, 6.551], [9.663, 6.516, 11.358], [9.984, 9.557, 5.952], [9.49, -0.114, 10.591], [9.77, 0.587, 6.444], [9.229, 1.702, 21.546], [2.236, 6.953, 21.553], [7.48, 8.367, 22.031], [3.98, -0.693, 23.56], [0.528, 5.582, 19.713], [4.161, -1.207, 18.079], [2.254, 1.558, 19.471], [5.731, 0.454, 23.134], [1.996, 5.714, 17.689], [3.863, 2.94, 19.924], [3.985, 6.998, 23.511], [5.947, 6.2, 19.553], [5.659, 4.055, 18.647], [2.233, 4.231, 21.743], [7.482, 4.558, 23.555], [0.431, 2.847, 19.88], [7.481, 3.116, 22.03], [2.232, 1.703, 21.549], [5.971, 1.562, 14.712], [5.734, 1.7, 21.547], [3.981, 8.366, 22.034], [7.694, 5.415, 19.839], [9.231, 6.951, 21.549], [9.296, 6.663, 19.44], [0.483, 4.557, 23.558], [5.73, -1.021, 21.746], [7.482, -0.692, 23.556], [9.424, 2.789, 17.722], [0.444, 4.297, 18.131], [9.182, 4.153, 13.411], [9.23, 0.454, 23.131], [3.983, 1.749, 23.505], [9.0, 8.455, 18.212], [2.234, 5.702, 23.135], [2.232, -1.019, 21.745], [0.481, -0.691, 23.558], [3.983, 4.556, 23.556], [6.36, -1.093, 17.837], [2.165, 8.678, 18.074], [4.008, 8.192, 19.845], [0.482, 8.368, 22.034], [3.982, 3.116, 22.029], [0.601, 4.186, 13.996], [8.549, 1.539, 14.939], [5.704, 2.042, 19.371], [10.271, 1.855, 15.926], [7.575, 2.714, 19.888], [2.193, 2.964, 18.013], [7.279, 8.008, 19.897], [5.732, 5.703, 23.131], [2.232, 0.454, 23.133], [0.481, 6.999, 23.509], [6.2, 7.541, 15.95], [3.171, 2.26, 15.386], [5.923, 6.252, 14.548], [9.231, -1.022, 21.743], [2.148, 7.033, 19.415], [5.73, 6.951, 21.546], [7.12, 0.481, 16.128], [10.905, 8.063, 16.173], [5.732, 4.228, 21.741], [7.124, 3.998, 15.257], [7.479, 7.0, 23.506], [0.546, 0.395, 19.055], [7.482, 1.751, 23.507], [7.908, 0.067, 19.558], [0.479, 1.75, 23.504], [0.481, 3.118, 22.031], [9.232, 5.703, 23.134], [9.232, 4.23, 21.743], [4.042, 0.555, 19.24], [9.255, 1.575, 19.396], [2.155, 0.828, 11.316], [1.021, 0.028, 13.034], [0.427, 8.082, 19.914], [7.41, 2.287, 13.427], [7.804, 0.77, 12.273], [3.879, 5.734, 19.528], [2.644, 6.634, 15.7], [0.422, 3.815, 15.964], [6.131, 3.666, 12.605], [7.535, 4.218, 17.456], [0.525, 2.052, 14.003], [6.876, -1.236, 15.312], [4.713, 3.559, 14.761], [6.582, 6.45, 17.636], [1.286, 0.566, 16.392], [9.166, 0.298, 17.018], [4.172, 4.914, 16.348], [3.666, 4.343, 18.144], [9.36, 5.484, 17.767], [7.677, 5.478, 13.932], [2.632, -0.192, 14.294], [0.283, -1.024, 17.572]]}, "notes_on_the_results": {"known_limit": "Where our DFT code holds a lanthanide's 4f shell in the core, it uses pslibrary's PAW files with an added f projector. That projector was set by agreement with VASP, so a repeat in VASP isn't wholly independent. "}, "run_times": ["melt and quench of 2 cells with the learned potential PET-MAD, 64 runs (166 atoms): 2,540 to 7,335 s each on 4 vCPUs (AMD EPYC, Intel Xeon).", "r²SCAN relaxation in our DFT code, 127 runs (166 atoms): 110 to 2,167 s each on 16 vCPUs (AMD EPYC, Intel Xeon).", "HSE06 single point in our DFT code, 3 runs (166 atoms): 571 to 743 s each on 16 vCPUs (AMD EPYC)."]}